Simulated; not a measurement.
{"formula": "Mg2TaPt3Sb3", "space_group": "Cc", "property": "band gap", "method": {"name": "HSE06, without phonons or spin–orbit coupling, but for the values that name the coupling", "program": "dft", "known_error": "In our tests on nine compounds of Pd, Pt or Ir without moments, none an oxide, fluoride or chloride, HSE06 missed the measured gap by 0.3 eV on average, either way."}, "notes": ["The change that spin–orbit coupling makes to the gap is from HSE06 made self-consistent with it.", "The remaining notes are on the crystal's structure and ground state.", "The ground state's band edges weren't searched for again with spin–orbit coupling, so its gap with that may be too wide. The ground state's two gaps alone don't show whether spin–orbit coupling has inverted the bands."], "caution": "Some of these results are doubtful; see the notes after them.", "structure": {"cell": {"a": 7.7, "b": 13.325, "c": 7.707, "beta": 109.57}, "sites": [["Mg", "4a", 0, 0.0834, 0], ["Mg", "4a", 0.0059, 0.2519, 0.5007], ["Ta", "4a", 0.0054, 0.4174, 0.0018], ["Pt", "4a", 0.3628, 0.416, 0.1215], ["Pt", "4a", 0.3855, 0.2409, 0.6226], ["Pt", "4a", 0.3906, 0.0744, 0.1376], ["Sb", "4a", 0.2429, 0.085, 0.7559], ["Sb", "4a", 0.2567, 0.2462, 0.2503], ["Sb", "4a", 0.2635, 0.4114, 0.7489]], "relaxed_in": "r²SCAN", "starting_structure": "a calculated one from the Open Quantum Materials Database"}, "values": {"band_gap_eV": 0.44, "gap_type": "direct", "valence_top_at": "Γ", "conduction_bottom_at": "Γ", "least_direct_gap_eV": 0.44, "band_gap_with_spin_orbit_eV": 0.34, "least_direct_gap_with_spin_orbit_eV": 0.34}, "ground_state": {"method": "r²SCAN", "program": "dft", "energy_above_hull_meV_per_atom": 0, "band_gap_eV": 0.23, "band_gap_with_spin_orbit_eV": 0.15, "magnetic_order": "none"}, "notes_on_the_results": {"notes": ["In so narrow a gap the coupling may have inverted the bands, which this calculation doesn't check."]}, "run_times": {"this_property": ["HSE06 single point with band energies, 5 runs (18 atoms): from 45 s (12 k-points, bands at 5 k-points) to 75 s (36 k-points, bands at 5 k-points) on 16 vCPUs (AMD EPYC), summing to 4.6 min.", "HSE06 single point (18 atoms, 12 k-points): 21 s on 16 vCPUs (AMD EPYC).", "HSE06+SOC single point (18 atoms, 3×3×3 k-mesh): 3.7 min on 32 vCPUs (AMD EPYC).", "HSE06+SOC single point with band energies, 2 runs (18 atoms, 3×3×3 k-mesh, bands at 5 k-points): 6.0 to 7.1 min each on 32 vCPUs (AMD EPYC).", "Together these used 10 vCPU-hours."]}}